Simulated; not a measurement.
{"formula": "Cu2MgSiSe3S", "space_group": "Cm", "property": "point defect", "of": {"defect": "F on Se's site", "site": ["Se", "4b", 0.1235, 0.2298, 0.7423]}, "method": {"name": "r²SCAN supercell at one k-point, searched from several starting structures in PBEsol, corrected for its size, and set against HSE06's band edges", "program": "VASP 6.6.1, with our DFT code for the band edges and the permittivity, and pydefect 0.10.1 for the correction", "known_error": "Twenty donors' levels were 0.15 eV from measured ones on average, but the seven deeper than 0.1 eV were 0.4 off and the worst 1.4; formation energies were 0.5 eV off for Schottky and Frenkel pairs, nearly all in halides, and a like calculation of neutral oxygen vacancies was 0.8 eV off."}, "notes": ["Charges from +1 to −1 were calculated, in a supercell of 48 atoms whose images lie 10.3 Å apart. There, at one mean-value k-point, away from Γ, VASP relaxed twelve defect structures with PBEsol, and then, with r²SCAN, the best at each charge that the defect held. A relaxation stops, often at its first step in the second functional, once it is predicted to gain under 4 meV more in the first or 8 meV in the second, and that gain is counted. One that runs out of steps may have up to 50 meV left. The size correction (after Kumagai and Oba) uses a static permittivity of 8.8 to 9.1 by axis. Of two sites it is on the one that is lowest at a charge of +1, by 0.06 eV in PBEsol. Its other charges were started only there, and on another site its levels may differ.", "F₂ is taken as no richer than at 1000 K and 1 bar, and all else is at 0 K.", "Only the nearest neighbours are listed, so longer bonds may be left out.", "The remaining notes are on the crystal's structure and ground state.", "r²SCAN puts Cu's and Ag's filled d levels too high, so such a compound's gap is typically 0.6 to 1.1 eV too narrow, and can close."], "values": {"host_band_gap_eV": 2.22, "stable_charges": [1, -1], "transition_levels": [{"charges": "+1/-1", "above_valence_band_eV": 1.42, "below_conduction_band_eV": 0.8}], "formation_energy_with_fermi_level_at_valence_band_top_eV": {"+1": 1.09, "0": 2.85, "-1": 3.94}, "formation_energy_with_fermi_level_in_mid_gap_eV": 2.2, "growth_for_these_energies": {"favours_the_defect": "most", "chemical_potentials_from_elements_at_0_K_eV": {"F": -4.58, "Se": -0.62}, "in_equilibrium_with": ["the phases into which the crystal would decompose, in its place", "elemental Cu", "solid Mg₂SiSe₄ from the Materials Project", "solid Cu₄Si from our own calculations", "solid MgF₂ from the Materials Project"]}}, "structure": {"cell": {"a": 7.922, "b": 7.937, "c": 6.629, "beta": 126.18}, "sites": [["Cu", "4b", 0, 0.2359, 0], ["Mg", "2a", 0.4812, 0, 0.4739], ["Si", "2a", 0.9988, 0, 0.4828], ["Se", "2a", 0.6395, 0, 0.2252], ["Se", "4b", 0.1235, 0.2298, 0.7423], ["S", "2a", 0.0955, 0, 0.2384]], "relaxed_in": "r²SCAN", "starting_structure": "a calculated one from the Open Quantum Materials Database"}, "ground_state": {"method": "r²SCAN", "program": "our DFT code", "energy_above_hull_meV_per_atom": 20, "magnetic_order": "none"}, "notes_on_the_results": {"notes": ["Aligned by the mean electrostatic potential, HSE06's valence-band top lies 0.67 eV below r²SCAN's, and its conduction-band bottom 0.09 eV above r²SCAN's, whose gap is 1.46 eV with the supercell's settings. Unless it is said below, a deep level stays put while those edges move, so its depth changes by that edge's shift.", "The level (+1/−1) takes more than one electron at once (negative U), and there the charge 0 lies 0.34 eV higher.", "At a charge of +1, it has 1 Si at 1.72 Å and 1 Mg at 2.11 Å, where Se had 1 Si at 2.29 Å, 2 Cu at 2.42 Å and 1 Mg at 2.58 Å (of which 2 Cu are now 3.61 to 3.65 Å away), and lies 0.9 Å off the site. At a charge of −1, it has 1 Mg at 1.86 Å and 2 Cu at 2.26 to 2.37 Å, where Se had 1 Si at 2.29 Å, 2 Cu at 2.42 Å and 1 Mg at 2.58 Å (of which 1 Si is now 3.12 Å away), and lies 1.0 Å off the site, and one Mg atom has moved 0.8 Å towards the defect's site.", "These energies put the crystal 20 meV per atom above its competing phases of other formulas, which is within the functional's error, so it is taken as level with them, which narrows the chemical potentials' range or fixes them.", "The following capture's numbers are only for information, and aren't settled, since its level may in truth be shallow. At a charge of 0 the defect can capture an electron from the conduction-band bottom, which frees 1.13 eV. The atoms then move, by 5.4 amu^½ Å in mass-weighted distance, and give 0.76 eV to phonons, so the emission peaks at 0.37 eV. Of that relaxation, 0.08 eV is the correction for the cell's size, mostly for the ions' polarisation beyond it. The motion and its forces are only those within the cell. By the forces that set off that motion, the phonons' mean energy is 31 meV, and so the Huang–Rhys factor is 25. That makes the band 0.36 eV wide at half its height in the cold, and 0.49 eV at 300 K. The two states' parabolas cross 0.05 eV up, which is the classical barrier to capture without light. Any error in HSE06's gap passes into these energies. This capture is at the level (0/−1), 1.09 eV above the valence-band top and 1.13 eV below the conduction-band bottom. That isn't among the levels above, since the state at a charge of 0 misses being stable by 0.34 eV where it comes nearest. In that state, with one unpaired electron and 36% of the atoms' spin on one Si, it has 1 Mg at 1.86 Å and 2 Cu at 2.32 to 2.53 Å, where Se had 1 Si at 2.29 Å, 2 Cu at 2.42 Å and 1 Mg at 2.58 Å (of which 1 Si is now 3.07 Å away), and lies 0.8 Å off the site."]}, "run_times": {"this_property": ["Our DFT code, r²SCAN single point (8 atoms, 60 k-points): 13 s on 4 vCPUs (AMD EPYC).", "Our DFT code, HSE06 single point with band energies (8 atoms, 100 k-points, bands at 3 k-points): 94 s on 16 vCPUs (AMD EPYC).", "Our DFT code, r²SCAN single point with band energies (8 atoms, 5×5×5 k-mesh, bands at 4 k-points): 16 s on 4 vCPUs (AMD EPYC).", "Our DFT code, r²SCAN DFPT Γ-point phonons, permittivity and Born charges with their ground state (8 atoms, 128 k-points, further k-points of its own for the field's response): 67 s on 16 vCPUs (AMD EPYC).", "pydefect, finite-size charge corrections, 16 runs: 2 to 3 s each on 4 vCPUs (AMD EPYC), summing to 36 s.", "Its runs, timed or not, include those on the perfect crystal, and any on an element, but not those behind its hull of competing phases."]}}